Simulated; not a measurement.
{"formula": "Ba2GeF8", "space_group": "C2/m", "property": "effective masses", "method": {"name": "r²SCAN without spin–orbit coupling or phonons, as the bare bands' conductivity masses, averaged over each edge's carriers at 300 K", "program": "The DFT code and BoltzTraP2 26.3.1", "known_error": "We have no test on bands as narrow as its holes', whose masses depend strongly on the functional, and whose real carriers often hop as small polarons, while in our tests the electrons' masses of 12 semiconductors were 8% off HSE06's."}, "notes": ["A carrier's mass is the harmonic mean over directions.", "The distance to the next band is the least at one k-point, among the states within 0.1 eV of the edge.", "Values are capped at 50 mₑ. A heavier mass is only rough, and the interpolation's noise can make it far too light.", "Coordinates of k are in the reciprocal axes of the conventional cell.", "The remaining notes are on the crystal's structure and ground state.", "The gap of a halide in r²SCAN is typically 25 to 35% too narrow, by our tests."], "structure": {"cell": {"a": 6.27, "b": 15.02, "c": 4.662, "beta": 130.12}, "sites": [["Ba", "4g", 0, 0.339, 0], ["Ge", "2a", 0, 0, 0], ["F", "4h", 0, 0.2421, 0.5], ["F", "4i", 0.2245, 0, 0.8837], ["F", "8j", 0.2138, 0.0869, 0.3311]], "relaxed_in": "r²SCAN", "starting_structure": "a calculated one from the Alexandria database"}, "values": {"electron_mass_mₑ": 0.65, "electron_masses_by_direction_mₑ": {"at 13° from a": 0.61, "along b": 0.67, "at 13° from the normal to the ab plane": 0.68}, "electron_density_of_states_mass_mₑ": 0.64, "effective_density_of_conduction_states_at_300_K_per_cm3": 1.3e+19, "conduction_bottom_at": "Γ", "distance_to_the_next_conduction_band_eV": 1.49, "hole_mass_mₑ": 7.1, "hole_masses_by_direction_mₑ": {"at 5° from a": 2.8, "at 5° from the normal to the ab plane": 20, "along b": "over 50"}, "hole_density_of_states_mass_mₑ": 17, "effective_density_of_valence_states_at_300_K_per_cm3": 1.7e+21, "valence_top_at": "near k = (0.03, 1, −0.21)", "distance_to_the_next_valence_band_eV": 0.0}, "ground_state": {"method": "r²SCAN", "program": "dft", "energy_above_hull_meV_per_atom": 19, "magnetic_order": "none"}, "notes_on_the_results": {"notes": ["The valence band comes within 0.02 eV of its top at Γ too.", "Holes, whose edge lies at a point near k = (0.03, 1, −0.21): 2.78 mₑ at 5° from a, 20.2 at 5° from the normal to the ab plane and 76 along b, with a harmonic mean of 7.10. Their band comes within 0.02 eV of that edge at Γ, where the gap counts as direct. Their density-of-states mass, with all bands and valleys, is 16.9 mₑ. At the edge's own wavevector, the next band lies 0.30 eV lower. Among the states within 0.1 eV of the edge, that vertical distance falls to zero."]}, "run_times": {"this_property": ["r²SCAN single point with band energies, 2 runs (11 atoms, 60 k-points): 8 s (bands at 1 k-point) and 20 s (bands at 103 k-points) on 4 vCPUs (AMD EPYC).", "r²SCAN single point with band energies, 4 runs (11 atoms, 60 k-points): from 7 s (bands at 320 k-points) to 22 s (bands at 300 k-points) on 16 vCPUs, summing to 51 s.", "BoltzTraP2, band interpolation and Boltzmann transport (11 atoms, 7 bands, 625 irreducible k-points): 8 s on 4 vCPUs (Intel Xeon).", "Together these used 16 vCPU-minutes."]}}